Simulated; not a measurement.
{"formula": "TaNbO5", "space_group": "P2_1/c", "property": "surface energy and band edges", "of": {"face": "(0 0 1)", "termination": "2 O, with Nb at 0.46 Å beneath it as cut"}, "method": {"name": "r²SCAN on a slab, with HSE06 for the band edges that are marked so", "program": "dft", "known_error": "In our tests on ten faces, ionisation energies were on average 0.4 eV off in HSE06 and 0.8 in r²SCAN, and up to 1.1 and 1.7 too low (MgO), and seven faces' affinities 0.3 and 0.4 eV off on average, and up to 0.9 and 1.2; the surface energy is untested."}, "notes": ["The band edges are the crystal's own, and leave out the face's states in the gap.", "The cut parts a slightly buckled plane of atoms, and a face that ends in the whole plane can have very different values.", "The cut breaks 7.4 Nb–O (1.88 to 1.97 Å) bonds per nm², for the two new faces together.", "The slab is bare and stoichiometric. A learned potential (PET-OMat) chose its cut and starting positions, from which r²SCAN relaxed it, with its middle held. A reconstruction may have been missed.", "The values leave out spin–orbit coupling.", "The remaining notes are on the crystal's structure and ground state.", "Another structure of this formula, one from our own calculations in space group P-1, lies 86 meV per atom below the crystal.", "In a wide-gap oxide of Ti, V, Nb, Ta, Mo or W, the gap in r²SCAN is typically 0 to 15% below the measured edge of absorption, by our tests."], "caution": "Some of these results are doubtful; see the notes after them.", "structure": {"cell": {"a": 14.183, "b": 5.681, "c": 14.202, "beta": 120.06}, "sites": [["Ta", "4e", 0.1554, 0.2386, 0.0942], ["Ta", "4e", 0.3451, 0.7371, 0.939], ["Nb", "4e", 0.0554, 0.7433, 0.2032], ["Nb", "4e", 0.4451, 0.2425, 0.1478], ["O", "4e", 0.0054, 0.0227, 0.2433], ["O", "4e", 0.0767, 0.2439, 0.4438], ["O", "4e", 0.116, 0.0175, 0.6518], ["O", "4e", 0.1247, 0.5392, 0.6378], ["O", "4e", 0.1962, 0.7527, 0.3404], ["O", "4e", 0.3037, 0.2442, 0.6427], ["O", "4e", 0.383, 0.5199, 0.5362], ["O", "4e", 0.379, 0.0417, 0.5128], ["O", "4e", 0.422, 0.7368, 0.3658], ["O", "4e", 0.4955, 0.521, 0.2378]], "relaxed_in": "r²SCAN", "starting_structure": "a calculated one from the Materials Project", "slab": {"atoms": 112, "thickness_A": 24.6, "surface_cell": {"a": 5.68, "b": 14.18, "gamma": 90.0}}}, "values": {"surface_energy_J_per_m2": 0.85, "ionisation_energy_eV": 8.79, "electron_affinity_eV": 5.67, "ionisation_energy_hse06_eV": 9.56, "electron_affinity_hse06_eV": 5.47, "gap_at_face_eV": 2.33, "filled_surface_states_above_valence_top_eV": 0.66, "empty_surface_states_below_conduction_bottom_eV": 0.13, "tensile_surface_stress_averaged_over_directions_N_per_m": -0.3, "outer_atoms_move_out_from_slab_middle_A": {"O": {"least": 0.27, "greatest": 0.6}}}, "ground_state": {"method": "r²SCAN", "program": "dft", "energy_above_hull_meV_per_atom": 89, "magnetic_order": "none"}, "notes_on_the_results": {"notes": ["Relaxing moves O atoms by up to 1.7 Å, so the values are of a face that has rearranged, and may no longer end as it was cut.", "The gap at the face isn't converged with thickness: a thinner slab's is at most 1.83 eV.", "The surface stress isn't converged with thickness: a thinner slab gives -0.7 N/m."]}, "run_times": {"this_property": ["The learned potential PET-OMat, first guess at the structure, which DFT may not use (56 atoms): 22 s on 4 vCPUs (AMD EPYC).", "The learned potential PET-OMat, screening and relaxations of candidate slabs, 6 runs: from 10 s (at most 128 atoms) to 12 min (at most 128 atoms, 10 faces) on 16 vCPUs, summing to 38 min.", "r²SCAN relaxation in a fixed cell, 5 runs (cell with vacuum): from 38 s (56 atoms, 6 k-points, 8 steps) to 6.5 min (280 atoms, 3 k-points, 12 steps) on 16 vCPUs (AMD EPYC), summing to 13 min.", "r²SCAN single point, 9 runs: from 12 s (56 atoms, 16 k-points) to 6.3 min (280 atoms, 4 k-points, cell with vacuum) on 16 vCPUs, summing to 12 min.", "r²SCAN single point (56 atoms, 3 k-points, cell with vacuum): 26 s on 4 vCPUs (AMD EPYC).", "r²SCAN single point with band energies, 4 runs: from 8 s (56 atoms, 8 k-points, bands at 1 k-point) to 16 min (280 atoms, 4 k-points, bands at 13 k-points, cell with vacuum) on 16 vCPUs, summing to 19 min.", "HSE06 single point (56 atoms, 8 k-points): 27 s on 32 vCPUs (AMD EPYC).", "HSE06 single point (56 atoms, 3 k-points, cell with vacuum): 72 s on 16 vCPUs (AMD EPYC).", "HSE06 single point, out of memory (168 atoms, 3 k-points, cell with vacuum): 82 s on 16 vCPUs (AMD EPYC).", "Together these used 23 vCPU-hours.", "These runs were for 3 cuts of its faces together."]}}